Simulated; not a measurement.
{"formula": "LaYTi2O6", "space_group": "Pmc2_1", "property": "a calculation that gave no result", "of": {"calculation": "piezoelectricity"}, "method": {"name": "piezoelectricity, for the crystal as relaxed in r²SCAN+U (U = 1.4 eV on Ti)", "program": "dft"}, "notes": ["Perturbation theory here doesn't take r²SCAN+U with spin. So this calculation moves atoms for the vibrations and the Born charges, and takes the electronic permittivity from HSE06, or failing that from PBEsol. It also repeats the whole in PBEsol, for comparison.", "The remaining notes are on the crystal's structure and ground state.", "r²SCAN+U can choose the wrong magnetic order, or give one to a crystal that really has none.", "A U can give moments to a compound with one d electron that really has none, as it does the metal SrVO₃, and VO₂, whose ions really pair."], "structure": {"cell": {"a": 7.805, "b": 5.46, "c": 5.706}, "sites": [["La", "2a", 0, 0.2354, 0], ["Y", "2b", 0.5, 0.2672, 0.1335], ["Ti", "4c", 0.2578, 0.2468, 0.5612], ["O", "2a", 0, 0.3364, 0.5762], ["O", "2b", 0.5, 0.1271, 0.5197], ["O", "4c", 0.2109, 0.055, 0.2524], ["O", "4c", 0.3115, 0.4508, 0.8683]], "relaxed_in": "r²SCAN+U (U = 1.4 eV on Ti)", "starting_structure": "a calculated one from the Materials Project"}, "ground_state": {"method": "r²SCAN+U", "program": "dft", "energy_above_hull_meV_per_atom": 12, "magnetic_order": "antiferromagnetic"}, "notes_on_the_results": {"notes": ["Under a small strain the magnetic atoms' orbitals changed their filling, so the response couldn't be followed."]}, "run_times": {"this_calculation": ["r²SCAN+U finite-difference Γ-point phonons with their ground state (40 atoms, 50 k-points, spin-polarised): 63 min on 16 vCPUs (Intel Xeon).", "r²SCAN+U single point with Berry-phase polarisation, 39 runs (40 atoms, spin-polarised): from 46 s (108 k-points) to 11 min (147 k-points) on 16 vCPUs, summing to 2.7 h.", "HSE06 single point (40 atoms, 18 k-points, spin-polarised): 12 min on 16 vCPUs (AMD EPYC).", "HSE06 DFPT permittivity and Born charges with their ground state (40 atoms, 18 k-points, further k-points of its own for the field's response, spin-polarised): 11 min on 32 vCPUs (Intel Xeon).", "Together these used 69 vCPU-hours."]}}